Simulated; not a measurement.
{"formula": "Pt9ZnAl2", "space_group": "P4/mmm", "property": "plasma frequency and Fermi velocity", "method": {"name": "r²SCAN", "program": "The DFT code and BoltzTraP2 26.3.1", "known_error": "In our tests on 28 metals, its plasma frequencies missed the measured ones by 13% in the median and were mostly too high, most of all in the magnets Fe and FeSn, at 1.7 and 2.6 times the measured."}, "notes": ["BoltzTraP2 interpolated the bands from 1836 irreducible k-points. The sums over the Fermi surface are at 300 K, without spin–orbit coupling. The plasma frequency is Drude's, unscreened. All electrons are taken to have one mean free path λ, which isn't calculated. Correlations that make electrons heavier are left out."], "values": {"plasma_frequency_eV": 5.27, "rms_fermi_velocity_1e5_m_per_s": 4.62, "resistivity_times_mean_free_path_1e-16_ohm_m2": 9.01, "lowest_plasma_frequency_eV": 5.01, "highest_plasma_frequency_eV": 5.4, "resistivity_times_mean_free_path_along_best_axis_1e-16_ohm_m2": 8.6, "resistivity_times_mean_free_path_along_worst_axis_1e-16_ohm_m2": 9.95}, "structure": {"cell": {"a": 3.895, "c": 11.658}, "sites": [["Pt", "1a", 0, 0, 0], ["Pt", "2e", 0, 0.5, 0.5], ["Pt", "2g", 0, 0, 0.3345], ["Pt", "4i", 0, 0.5, 0.1686], ["Zn", "1c", 0.5, 0.5, 0], ["Al", "2h", 0.5, 0.5, 0.3304]], "relaxed_in": "r²SCAN", "starting_structure": "a calculated one from the Alexandria database"}, "ground_state": {"method": "r²SCAN", "program": "dft", "energy_above_hull_meV_per_atom": 11, "magnetic_order": "none"}, "notes_on_the_results": {"notes": ["The plasma frequency is 5.40 eV in the ab plane and 5.01 along c, with a root mean square of 5.27. On their own k-mesh, these sums have 0.73 states per eV and atom at the Fermi level.", "The resistivity times λ is 8.60 × 10⁻¹⁶ Ω m² in the ab plane and 9.95 along c, with a harmonic mean of 9.01."]}, "run_times": {"this_property": ["r²SCAN single point with band energies (12 atoms, 256 k-points, bands at 56 k-points): 20 s on 4 vCPUs (AMD EPYC).", "r²SCAN single point with band energies, 9 runs (12 atoms, 256 k-points): from 11 s (bands at 126 k-points) to 27 s (bands at 760 k-points) on 16 vCPUs (AMD EPYC), summing to 3.0 min.", "BoltzTraP2, band interpolation and Boltzmann transport, 5 runs (12 atoms): from 4 s (9 bands, 56 irreducible k-points) to 28 s (10 bands, 1,836 irreducible k-points) on 4 vCPUs (AMD EPYC), summing to 59 s.", "Together these used 53 vCPU-minutes."]}}